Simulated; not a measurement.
{"formula": "CsK2Mn(PO4)2", "space_group": "C2/m", "property": "Bader charges", "method": {"name": "r²SCAN+U (U = 1.7 eV on Mn), with Bader's analysis of the density", "program": "our DFT code", "known_error": "In our tests on over 100 crystals, our DFT code's and VASP's mean charges of an element differed by 0.01 e in the median, and by about 0.3 e at most, in perchlorates, where our DFT code's match a calculation with all the electrons."}, "notes": ["Sites are numbered by element in the order of the structure's list, and are given only where an element's atoms differ by 0.05 e or more.", "A Bader charge is not an oxidation state: in a salt it's usually smaller, and in an alloy it also counts how the atoms share the space.", "Our own script averages the atoms' charges, and gives any maximum of the density on a bond between two like atoms of a non-metal or metalloid to those atoms.", "The remaining notes are on the crystal's structure and ground state.", "In our tests on oxides, the gap in r²SCAN with a U missed measured ones by 0.5 eV on average, and was about as often too wide as too narrow.", "r²SCAN+U can choose the wrong magnetic order, or give one to a crystal that really has none."], "values": {"mean_charges_e": {"Cs": 0.89, "K": 0.87, "Mn": 1.96, "P": 3.85, "O": -1.53}, "charges_of_unlike_sites_e": {"O1": -1.57, "O2": -1.57, "O3": -1.5}, "mean_basin_volumes_Å3": {"Cs": 31.4, "K": 17.7, "Mn": 8.1, "P": 2.8, "O": 15.0}}, "structure": {"cell": {"a": 9.59, "b": 5.258, "c": 7.948, "beta": 91.5}, "sites": [["Cs", "2a", 0, 0, 0], ["K", "4i", 0.3124, 0, 0.752], ["Mn", "2c", 0, 0, 0.5], ["P", "4i", 0.3532, 0, 0.2995], ["O", "4i", 0.2212, 0, 0.4012], ["O", "4i", 0.3233, 0, 0.1106], ["O", "8j", 0.0552, 0.2589, 0.6617]], "relaxed_in": "r²SCAN+U (U = 1.7 eV on Mn)", "starting_structure": "a calculated one from the Open Quantum Materials Database"}, "ground_state": {"method": "r²SCAN+U", "program": "our DFT code", "energy_above_hull_meV_per_atom": 0, "magnetic_order": "antiferromagnetic"}, "run_times": {"this_property": ["Our DFT code, r²SCAN+U single point with Bader charges (28 atoms, 96 k-points, spin-polarised): 50 s on 16 vCPUs (AMD EPYC)."]}}